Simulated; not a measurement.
{"formula": "UN", "space_group": "R-3m", "property": "relaxed structure and formation energy", "method": {"name": "r²SCAN", "program": "dft", "known_error": "On compounds of Pa to Cm in our tests, with or without rVV10, it missed over 50 measured formation enthalpies by 0.07 to 0.08 eV per atom and 147 volumes by 2.2% on average."}, "notes": ["A learned potential took the relaxation's first steps, and DFT finished it. No distortion of lower symmetry was looked for, except any that an order of spins or orbitals brings, so the crystal may be unstable against one.", "The values with spin–orbit coupling rest on a further run, with no atom moved and the spins started along c. All the others leave it out. With Pa to Cm we haven't tested the coupling's effect on the formation energy, which can differ much between functionals.", "The hull is built from a list of measured and predicted phases of these elements, in the same method. Most of those were relaxed by a learned potential and then loosely by DFT, which in a few left the potential's cell as it was.", "In our tests the cohesive energies of Th to Cm missed by up to 1 eV per atom.", "The states at the Fermi level are averaged over about 0.1 eV.", "The formation energy is relative to α-U and N₂ molecules.", "Our list of phases has no other structure of this formula, so none was compared.", "The moments on uranium are the spins alone, without the orbital moment, which opposes the spin and is usually as large or larger. The real moments on uranium, and their order, may be quite different, and in many such metals they vanish.", "Uranium has no stable isotope, so this crystal is radioactive.", "DFT can miss strong correlation in the 5f bands of uranium, so the real states at the Fermi level may be quite different.", "r²SCAN can give a metal moments that are too large, or that the real one lacks, and can choose the wrong order."], "caution": "Some of these results are doubtful; see the notes after them.", "structure": {"cell": {"a": 3.412, "c": 8.805}, "sites": [["U", "3a", 0, 0, 0], ["N", "3b", 0, 0, 0.5]], "relaxed_in": "r²SCAN", "before_relaxation": {"source": "a measured one from the Crystallography Open Database", "space_group": "Fm-3m", "cell": {"a": 4.89}, "sites": [["U", "4a", 0, 0, 0], ["N", "4b", 0.5, 0.5, 0.5]]}}, "values": {"formation_energy_eV_per_atom": -1.516, "energy_above_hull_meV_per_atom": 0, "cohesive_energy_eV_per_atom": 6.64, "band_gap_eV": 0.0, "states_at_fermi_level_per_eV_per_atom": 0.6, "unenhanced_sommerfeld_coefficient_mJ_per_K2_per_mol_of_atoms": 1.42, "density_g_per_cm3": 14.14, "volume_Å3_per_atom": 14.8, "magnetic_order": "antiferromagnetic", "kind_of_order_is_decided_in_this_method": true, "net_moment_μB_per_formula_unit": 0.0, "formation_energy_with_spin_orbit_eV_per_atom": -1.557, "band_gap_with_spin_orbit_eV": 0.0, "states_at_fermi_level_with_spin_orbit_per_eV_per_atom": 0.73, "dimensions_of_bonding": 3, "is_polar": false, "nearest_neighbours_Å": {"U–N": 2.46}, "neighbours": {"U": "6 N at 2.46 Å and 12 U (6 at 3.41 and 6 at 3.53 Å) [UN₆ octahedron]", "N": "6 U at 2.46 Å"}, "lowest_mixture_of_other_formulas": [{"formula": "U3N4", "space_group": "R-3m", "share_of_atoms": 0.875, "formation_energy_eV_per_atom": -1.603, "structure_is_by_analogy": true}, {"formula": "U", "share_of_atoms": 0.125}], "energy_above_that_mixture_meV_per_atom": -113}, "measured": ["Measured at an unlisted temperature, in space group Fm-3m: a = 4.890 Å (Monatshefte für Chemie 110, 1109, 1979; COD 1537957). The relaxed volume is 1.2% larger. The relaxed crystal is less symmetric than the measured one: its cell's shape differs by strains of up to 3.5%.", "The measured enthalpy of formation is −1.497 ± 0.061 eV per atom, by oxide melt solution calorimetry, taken here to be of the form with space group Fm-3m (Goncharov et al., Journal of Nuclear Materials, 2022).", "The measured magnetic order is antiferromagnetic, in a type-I pattern, at low temperature (quoted by Lu et al., arXiv:1005.5510, 2010).", "The measured ordered moment of its U atoms is 0.75 μB (quoted by Lawrence Bright et al., arXiv:1907.11685, 2019). In U the orbital moment opposes the spin and is often the larger, so the measured moment can't be compared with a calculated spin, and any nearness of the two is chance.", "The measured Néel temperature is about 53 K (quoted by Lawrence Bright et al., arXiv:1907.11685, 2019).", "The measured effective moment of the f ion is about 2.7 μB (quoted by Springell et al., arXiv:2307.01018, 2023).", "The measured bulk modulus is 206 GPa (quoted by Lu et al., arXiv:1005.5510, 2010).", "The measured isotropic shear modulus is 109 GPa, corrected to zero porosity, by ultrasonic pulse-echo, on a polycrystal (Adachi, thesis, 2008). In a magnet, the spins and their domains can soften a measured modulus.", "The measured longitudinal speed of sound is 4.8 km/s, corrected to zero porosity, by ultrasonic pulse-echo, on a polycrystal (Adachi, thesis, 2008).", "The measured transverse speed of sound is 2.75 km/s, corrected to zero porosity, by ultrasonic pulse-echo, on a polycrystal (Adachi, thesis, 2008).", "The measured Debye temperature is 373 K, corrected to zero porosity, from ultrasonic speeds of sound, on a polycrystal (Adachi, thesis, 2008).", "The measured melting point is 3123 K, under at least 2.5 atm of nitrogen (quoted by Westrum and Barber, The Journal of Chemical Physics, 1966).", "The measured mean linear thermal expansion is 8.61 × 10⁻⁶/K, a mean over that range, from 299 to 1,273 K, by x-ray diffraction, on a polycrystal (Kempter and Elliott, The Journal of Chemical Physics, 1959).", "The measured Sommerfeld coefficient is 49.6 mJ/K² per mole of formula units (quoted by Lu et al., arXiv:1005.5510, 2010).", "A measured enthalpy of formation is usually for about 298 K, and from the elements in their standard states. It includes zero-point motion and the heat that the compound and its elements take up from 0 K, which a calculated formation energy leaves out.", "A real order can be non-collinear, or repeat over a longer distance than any of the few arrangements that are calculated.", "An ordered moment that is measured by neutrons includes the orbital part, and in an antiferromagnet is lowered by zero-point fluctuations of the spins, while a calculated one is the spin within a sphere.", "Measured on UN (Fm-3m): Sommerfeld coefficient 24.1 mJ/(K²·mol of atoms).", "Measured on UN (NaCl type, Fm-3m): Sommerfeld coefficient 24.5 mJ/(K²·mol of atoms).", "Measured on UN (cubic, Fm-3m): cohesive energy 6.68 eV per atom (atomization enthalpy at 298 K, thermochemical cycle).", "Measured on UN (Fm-3m): cohesive energy 1286 kJ/mol (heats of formation).", "Measured on UN (NaCl type, Fm-3m): density 14.31 g/cm³ (X-ray).", "Measured on UN (cubic, Fm-3m): density 14.32 g/cm³.", "Measured on UN (Fm-3m): density 14420 kg/m³.", "Measured on UN (Fm-3m): formation enthalpy -294.6 kJ/mol (298 K).", "Measured on UN (Fm-3m): formation enthalpy -290.5 kJ/mol (calorimetry).", "Measured on UN (Fm-3m): formation enthalpy -69.5 kcal/mol, or -1.51 eV/atom (298 K).", "Measured on UN (Fm-3m): volume 14.62 Å³/atom (diffraction).", "Measured on UN (Fm-3m): volume 14.56 Å³/atom (diffraction)."], "notes_on_the_results": {"notes": ["The crystal's relaxation began in space group Fm-3m with 2 atoms in the primitive cell, and didn't keep that symmetry.", "A partly filled 5f shell has several states in r²SCAN, and a calculation can end in one that is up to 0.1 eV per atom above the lowest, with another gap and another ranking of the magnetic orders. In our tests, r²SCAN's volumes for metals with moments on uranium ran from 4% too small to 7% too large. An order of the 5f electrons can distort a crystal far more here than it really does: in our tests it strained a cubic one by 3.5%. In our tests against measurement, r²SCAN bound U₂N₃ too strongly, by 0.12 to 0.15 eV per atom, though it had UN's formation energy right.", "Against the structure on which the magnetic orders were first compared, the lowest one's relaxation strains the crystal by up to 4.0%."]}, "run_times": {"relaxation_and_ground_state": ["r²SCAN single point, 10 runs: from 3 s (2 atoms, 7×7×7 k-mesh, spin-polarised) to 72 s (8 atoms, 864 k-points, spin-polarised, light settings) on 4 vCPUs, summing to 3.6 min.", "r²SCAN single point (8 atoms, 1,024 k-points, spin-polarised, light settings): 21 s on 16 vCPUs (AMD EPYC).", "r²SCAN relaxation, 3 runs (2 atoms, spin-polarised): from 24 s (19×19×19 k-mesh, 4 steps) to 35 s (20×20×20 k-mesh, 5 steps) on 4 vCPUs (Intel Xeon), summing to 89 s.", "r²SCAN relaxation, 3 runs (spin-polarised): from 32 s (8 atoms, 400 k-points, 6 steps) to 1.8 min (4 atoms, 4,000 k-points, 4 steps) on 16 vCPUs, summing to 3.2 min.", "r²SCAN single point with band energies (4 atoms, 4,000 k-points, bands at 396 k-points, spin-polarised): 50 s on 16 vCPUs (AMD EPYC).", "r²SCAN single point with density of states (4 atoms, 2,916 k-points, spin-polarised): 25 s on 16 vCPUs (Intel Xeon).", "r²SCAN+SOC single point with density of states (4 atoms, 2,916 k-points): 3.1 min on 16 vCPUs (AMD EPYC).", "Together these used 2.5 vCPU-hours."]}}